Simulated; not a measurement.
{"formula": "C10H18N2O6", "space_group": "P2_1", "property": "spin–orbit splittings at the band edges", "method": {"name": "r²SCAN with spin–orbit coupling", "program": "dft", "known_error": "In our tests on 11 semiconductors with no atom heavier than tellurium, r²SCAN's split-off energies were typically 5% under the measured ones (in Carrier and Wei, arXiv:cond-mat/0403409), while its gaps are usually too narrow, and its spin splittings have had only one test against measurement (Sakano et al., arXiv:1205.3005)."}, "notes": ["The bands, and so the gap, were made self-consistent with spin–orbit coupling, with no atom moved.", "Coordinates of k are in the reciprocal axes of the conventional cell.", "The remaining notes are on the crystal's structure and ground state.", "In a crystal of molecules, the gap in r²SCAN+rVV10 was typically 35 to 45% narrower than by G₀W₀ in our tests."], "structure": {"cell": {"a": 9.571, "b": 6.788, "c": 9.962, "beta": 115.53}, "sites": [["C", "2a", 0.0094, 0, 0.0215], ["C", "2a", 0.0099, 0.976, 0.1555], ["C", "2a", 0.1235, 0.9446, 0.9636], ["C", "2a", 0.1264, 0.8751, 0.2906], ["C", "2a", 0.2446, 0.3586, 0.5599], ["C", "2a", 0.305, 0.4214, 0.723], ["C", "2a", 0.3376, 0.3278, 0.3538], ["C", "2a", 0.3684, 0.4065, 0.507], ["C", "2a", 0.4275, 0.3397, 0.1506], ["C", "2a", 0.4604, 0.4019, 0.3072], ["H", "2a", 0.0237, 0.452, 0.52], ["H", "2a", 0.0885, 0.5335, 0.8295], ["H", "2a", 0.0457, 0.4347, 0.3615], ["H", "2a", 0.0898, 0.5737, 0.0634], ["H", "2a", 0.1248, 0.6209, 0.4757], ["H", "2a", 0.2162, 0.2016, 0.5479], ["H", "2a", 0.2232, 0.3753, 0.2713], ["H", "2a", 0.2542, 0.8288, 0.157], ["H", "2a", 0.337, 0.1664, 0.3549], ["H", "2a", 0.3199, 0.4049, 0.0693], ["H", "2a", 0.3527, 0.8116, 0.8389], ["H", "2a", 0.3795, 0.5669, 0.5065], ["H", "2a", 0.4177, 0.1797, 0.1376], ["H", "2a", 0.4154, 0.048, 0.8568], ["H", "2a", 0.4249, 0.849, 0.6148], ["H", "2a", 0.487, 0.8886, 1.0042], ["H", "2a", 0.4788, 0.349, 0.589], ["H", "2a", 0.4644, 0.5627, 0.3129], ["O", "2a", 0.0948, 0.9846, 0.8337], ["O", "2a", 0.1016, 0.8743, 0.4048], ["O", "2a", 0.2436, 0.7923, 0.287], ["O", "2a", 0.2525, 0.8573, 0.0506], ["O", "2a", 0.2614, 0.5852, 0.7481], ["O", "2a", 0.3999, 0.3058, 0.8171], ["N", "2a", 0.1002, 0.4717, 0.4724], ["N", "2a", 0.4469, 0.9036, 0.8893]], "relaxed_in": "r²SCAN+rVV10", "starting_structure": "a measured one from the Crystallography Open Database"}, "values": {"r²SCAN_gap_without_the_coupling_eV": 3.06, "r²SCAN_gap_with_the_coupling_eV": 3.06, "valence_top_at": "near k = (0.12, 0.46, 0.29)", "conduction_bottom_at": "zone-boundary point k = (0.5, 0, −0.5)", "valence_spin_splitting_meV": 2, "conduction_spin_splitting_meV": 0, "conduction_spin_splitting_coefficient_α_eV_Å": "under 0.05"}, "ground_state": {"method": "r²SCAN+rVV10", "program": "dft", "energy_above_hull_meV_per_atom": 123, "magnetic_order": "none"}, "notes_on_the_results": {"notes": ["Without the coupling, neither edge is a threefold level that lies clear of the other bands, so no split-off energy is given.", "Spins at the valence edge: the band's two branches lie 2.1 meV apart. The edge lies 0.140 Å⁻¹ from the zone-boundary point k = (0, 0.5, 0.5), where time reversal makes them meet, and 1.5 meV higher than the band there. At that point the level is fourfold, or nearly, so no one linear coefficient describes it.", "Spins at the conduction edge: the band's two branches lie within 1 meV of each other. Near the zone-boundary point k = (0.5, 0, −0.5) they have no splitting that is linear in k, or one with a coefficient under 0.05 eV Å.", "The remaining notes are on the crystal's structure and ground state.", "Its volume ends 5% smaller than in the measured structure from which it began. The calculation leaves out thermal and zero-point expansion."]}, "run_times": {"this_property": ["r²SCAN single point, 2 runs (72 atoms): 17 s (72 k-points) and 20 s (24 k-points) on 16 vCPUs.", "r²SCAN single point with band energies, 2 runs (72 atoms, 24 k-points): 39 s (bands at 38 k-points) and 40 s (bands at 70 k-points) on 16 vCPUs.", "r²SCAN+SOC single point with band energies (72 atoms, 24 k-points, with a search for the band edges over many further k-points): 1.8 min on 16 vCPUs (AMD EPYC).", "Together these used 60 vCPU-minutes."]}}